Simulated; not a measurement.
{"formula": "CoFeF6", "space_group": "P-1", "property": "lattice thermal conductivity", "of": {"temperature_K": 300}, "method": {"name": "harmonic phonons by finite displacements in r²SCAN+U", "program": "Our DFT code for the forces and phonopy 4.13 for the interpolation, with our own scripts for the force constants and sums", "known_error": "In our tests of r²SCAN, 11 of 136 crystals with a measured structure had an imaginary mode, and in 7 crystals whose lowest mode was at 20i to 73i cm⁻¹, VASP's lay within 9 cm⁻¹ of it."}, "notes": ["Wavevectors q are in the reciprocal axes of the conventional cell.", "The remaining notes are on the crystal's structure and ground state.", "In our tests on five chlorides and bromides, the gap in r²SCAN with a U was up to 1.5 eV too narrow. We have tested no fluoride, whose gap may be several eV too narrow.", "r²SCAN+U can choose the wrong magnetic order, or give one to a crystal that really has none.", "With a U, an order of the d orbitals can distort a crystal far more than it really does."], "caution": "Some of these results are doubtful; see the notes after them.", "values": {"conductivity_W_per_m_K": null}, "structure": {"cell": {"a": 5.015, "b": 5.047, "c": 5.318, "alpha": 62.34, "beta": 62.09, "gamma": 60.72}, "sites": [["Co", "1a", 0, 0, 0], ["Fe", "1h", 0.5, 0.5, 0.5], ["F", "2i", 0.1357, 0.3572, 0.7534], ["F", "2i", 0.2448, 0.8586, 0.2522], ["F", "2i", 0.3641, 0.7505, 0.7486]], "relaxed_in": "r²SCAN+U (U = 2.3 eV on Co and 2.5 eV on Fe)", "starting_structure": "a calculated one from the Open Quantum Materials Database"}, "ground_state": {"method": "r²SCAN+U", "program": "our DFT code", "energy_above_hull_meV_per_atom": 2, "magnetic_order": "ferrimagnetic"}, "notes_on_the_results": {"notes": ["No conductivity was calculated, since the Boltzmann equation needs every phonon to be real.", "There are imaginary modes at 4 of the 8 wavevectors that were calculated. The lowest calculated mode is 107i cm⁻¹ at q = (1/2, 0, 0). It has 91% of its kinetic energy on F. F moves furthest. So the crystal would distort at 0 K, unless zero-point motion prevents it. Heat can make such a structure stable, which harmonic phonons can't show.", "Its d or f orbitals are ordered, and how its modes split depends on which of their states the search found.", "The remaining notes are on the crystal's structure and ground state.", "The crystal's relaxation began in space group R-3 with 8 atoms in the primitive cell, and didn't keep that symmetry."]}, "run_times": {"this_property": ["Our DFT code, r²SCAN+U single point, 124 runs (spin-polarised): from 12 s (8 atoms, 6×6×6 k-mesh) to 1.7 min (16 atoms, 108 k-points) on 16 vCPUs, summing to 91 min.", "Our DFT code, PBEsol+U single point, 4 runs (8 atoms, spin-polarised): from 9 s (48 k-points, light settings) to 22 s (5×5×5 k-mesh) on 4 vCPUs (Intel Xeon), summing to 69 s.", "Our DFT code, PBEsol+U search for the lowest filling of the orbitals, 2 runs (8 atoms, 3×3×3 k-mesh, spin-polarised, light settings): 15 to 70 s each on 4 vCPUs (Intel Xeon).", "Our DFT code, PBEsol+U relaxation, 2 runs (8 atoms, spin-polarised): 27 s (392 k-points, 2 steps) and 42 s (5×5×5 k-mesh, 18 steps) on 16 vCPUs (Intel Xeon).", "Our DFT code, PBEsol+U single point with band energies, 2 runs (8 atoms, 392 k-points, spin-polarised): 15 s (bands at 262 k-points) and 20 s (bands at 37 k-points) on 16 vCPUs (Intel Xeon).", "Our DFT code, PBEsol+U DFPT permittivity and Born charges with their ground state (8 atoms, 168 k-points, further k-points of its own for the field's response, spin-polarised): 94 s on 16 vCPUs (Intel Xeon).", "phonopy, phonon spectrum and thermal properties from given force constants (8 atoms): 5 s on 4 vCPUs (Intel Xeon).", "phonopy, phonon density of states from given force constants (8 atoms): 3 s on 4 vCPUs (Intel Xeon).", "Together these used 25 vCPU-hours."]}}